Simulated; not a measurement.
{"formula": "KBa4Sb3O", "space_group": "I4/mcm", "property": "Seebeck coefficient against doping and temperature", "of": {"carriers": "electrons"}, "method": {"name": "Boltzmann equation at a constant relaxation time, on HSE06's bands with spin–orbit coupling, as our own script fitted them to its levels and r²SCAN's", "program": "The DFT code and BoltzTraP2 26.3.1", "known_error": "In our only tests with gaps over 1 eV in r²SCAN, on three oxides and TiCoSb, whose gaps reach 2.2 eV, it fell short of all 14 measured coefficients, typically by a third. Our checks add no k-points between the lines that a note describes, so a value can occasionally be off by several times what they show, above all where many bands cross near an edge, as in a supercell."}, "notes": ["Each mass is that of one parabolic band with as many electrons and the same conductivity or Seebeck coefficient.", "The values without an axis are for grains of all orientations side by side.", "While one sign of carrier conducts, the coefficient depends on how the relaxation time changes with energy, and not on its length. The second set of values has scattering in proportion to the density of states, which in doped crystals missed measurements by more, nearly always falling short, and sometimes had the wrong sign.", "The highest power factor is sought among the dopings of 10¹⁷ to 10²¹ per cm³ that give the coefficient the carriers' own sign, and leave the Fermi level within 0.5 eV of the gap.", "Doping only moves the Fermi level in the static crystal's bands, which is crude at 10²¹ per cm³. Phonon drag and polarons are left out, and whether the crystal can be so doped or so heated isn't calculated.", "The remaining notes are on the crystal's structure and ground state.", "The gap in r²SCAN+rVV10 is typically 20 to 30% too narrow, by our tests."], "structure": {"cell": {"a": 8.839, "c": 16.552}, "sites": [["K", "4c", 0, 0, 0], ["Ba", "16l", 0.159, 0.659, 0.1546], ["Sb", "4a", 0, 0, 0.25], ["Sb", "8h", 0.3843, 0.8843, 0], ["O", "4b", 0, 0.5, 0.25]], "relaxed_in": "r²SCAN+rVV10", "starting_structure": "a calculated one from the Materials Project"}, "values": {"net_doping_per_cm3": [1e+18, 1e+19, 1e+20, 1e+21], "seebeck_coefficient_microvolt_per_K": {"300 K": [-701, -502, -304, -99], "600 K": [-738, -539, -340, -132], "900 K": [-753, -555, -356, -148]}, "seebeck_coefficient_with_scattering_by_density_of_states_microvolt_per_K": {"300 K": [-711, -513, -320, -132], "600 K": [-768, -569, -371, -163], "900 K": [-781, -583, -384, -174]}, "seebeck_coefficient_by_axis_microvolt_per_K": {"a": {"300 K": [-702, -504, -305, -100], "600 K": [-738, -540, -340, -132], "900 K": [-753, -555, -356, -148]}, "c": {"300 K": [-670, -472, -275, -87], "600 K": [-724, -526, -327, -127], "900 K": [-747, -549, -350, -147]}}, "conductivity_over_relaxation_time_1e18_per_ohm_m_s": {"300 K": [0.035, 0.35, 3.5, 34], "600 K": [0.034, 0.34, 3.3, 32], "900 K": [0.032, 0.32, 3.2, 31]}, "conductivity_over_relaxation_time_by_axis_1e18_per_ohm_m_s": {"a": {"300 K": [0.051, 0.51, 5.1, 49], "600 K": [0.049, 0.49, 4.8, 47], "900 K": [0.047, 0.46, 4.6, 45]}, "c": {"300 K": [0.0046, 0.046, 0.44, 3.4], "600 K": [0.0036, 0.036, 0.36, 3.2], "900 K": [0.0033, 0.033, 0.33, 3.1]}}, "undoped_seebeck_coefficient_microvolt_per_K": {"900 K": -693}, "undoped_seebeck_coefficient_with_scattering_by_density_of_states_microvolt_per_K": {"900 K": -792}, "undoped_seebeck_coefficient_by_axis_microvolt_per_K": {"a": {"900 K": -700}, "c": {"900 K": -518}}, "undoped_conductivity_over_relaxation_time_1e18_per_ohm_m_s": {"900 K": 0.0014}, "undoped_conductivity_over_relaxation_time_by_axis_1e18_per_ohm_m_s": {"a": {"900 K": 0.0021}, "c": {"900 K": 0.00016}}, "undoped_carriers_of_each_sign_per_cm3": {"900 K": 3.7e+16}, "fermi_level_above_the_conduction_band_bottom_eV": {"300 K": [-0.15, -0.09, -0.03, 0.06], "600 K": [-0.34, -0.22, -0.1, 0.05], "900 K": [-0.54, -0.36, -0.18, 0.03]}, "conductivity_mass_in_electron_masses": {"300 K": [0.8, 0.8, 0.8, 0.83], "600 K": [0.84, 0.84, 0.84, 0.87], "900 K": [0.88, 0.88, 0.88, 0.91]}, "seebeck_mass_in_electron_masses": {"300 K": [5.0, 5.0, 4.9, 3.6], "600 K": [3.3, 3.3, 3.2, 2.6], "900 K": [2.5, 2.5, 2.5, 2.0]}, "highest_power_factor_over_relaxation_time_1e10_W_per_m_K2_s": {"300 K": 46, "600 K": 64, "900 K": 73}, "doping_at_that_power_factor_per_cm3": {"300 K": 4e+20, "600 K": 6e+20, "900 K": 6e+20}, "seebeck_coefficient_at_that_power_factor_microvolt_per_K": {"300 K": -180, "600 K": -186, "900 K": -192}, "gap_of_these_bands_eV": 1.59}, "ground_state": {"method": "r²SCAN+rVV10", "program": "dft", "energy_above_hull_meV_per_atom": 0, "magnetic_order": "none"}, "notes_on_the_results": {"notes": ["The bands are r²SCAN's, corrected by a fit to HSE06's own levels at 33 k-points. Near the edges the fit misses a point that is left out of it by about 2 meV, on average.", "The bands have a gap of 1.59 eV, against a gap of 1.28 eV in r²SCAN with spin–orbit coupling.", "Within 0.3 eV of their bottom, the conduction bands have minima at a point near k = (0.27, 0.27, 0) (4 valleys). Here k is in the reciprocal axes of the conventional cell. Valleys with a barrier of under 15 meV between them count as one. Where two bands cross, the interpolation can make the crossing look like a valley.", "The sums count the calculated bands' states within 1.2 eV of the band edges, with BoltzTraP2's limit on the Fermi function's argument (fd._FD_XMAX) set to 60. For the second set, our script finds the mean squared velocity at each energy in bins of 0.005 meV, on up to eight randomly shifted k-meshes.", "BoltzTraP2 interpolated the bands from 446 k-points that symmetry leaves distinct, and misses further points near the edges by about 1 meV. The crystal's lattice planes lie up to 8.3 Å apart, so each k-point near a band edge was put on a line of 12 across the zone, at right angles to those planes. As a check, the sums were repeated with lines of half as many, and with a Fourier series that is smoother from one line to the next, each time with other random shifts. That changes the given tables of Seebeck coefficients and conductivities by 5% or less, with a coefficient's size taken as at least 86 μV/K and at most 500.", "The undoped values hang on the gap, and the coefficient above all on the assumption that electrons and holes have the same relaxation time. At 900 K they hold only for a perfect crystal, since a real one's defects can outnumber so few carriers. At 300 and 600 K so few carriers cross the gap that they aren't given."]}, "run_times": {"this_property": ["r²SCAN single point, 2 runs (18 atoms): 16 s (16 k-points) and 25 s (75 k-points) on 4 vCPUs (AMD EPYC).", "r²SCAN single point with band energies, 4 runs (18 atoms, 16 k-points): from 11 s (bands at 22 k-points) to 17 s (bands at 38 k-points) on 16 vCPUs (AMD EPYC), summing to 57 s.", "r²SCAN+SOC single point with band energies, 11 runs (18 atoms, 16 k-points): from 9 s (bands at 3 k-points) to 66 s (bands at 59 k-points) on 16 vCPUs (AMD EPYC), summing to 6.9 min.", "Gaussian-process model of a hybrid's correction to the bands, 3 runs: 2 to 4 s each on 4 vCPUs, summing to 8 s.", "HSE06+SOC single point with band energies, 5 runs (18 atoms, 9 k-points, bands at 6 k-points, light settings): 90 s to 2.4 min each on 32 vCPUs (Intel Xeon), summing to 10 min.", "r²SCAN+SOC single point with band energies, 2 runs (18 atoms, 16 k-points, bands at 67 k-points): 3.9 min each on 16 vCPUs (Intel Xeon).", "BoltzTraP2, band interpolation and Boltzmann transport, 3 runs (18 atoms, 18 bands): from 12 s (446 irreducible k-points) to 14 s (389 irreducible k-points) on 4 vCPUs (AMD EPYC), summing to 38 s.", "BoltzTraP2, band interpolation and search for valleys (18 atoms, 18 bands, 318 irreducible k-points): 5 s on 4 vCPUs (AMD EPYC).", "Together these used 9.7 vCPU-hours."]}}